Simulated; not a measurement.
{"what": "The passage of one F atom through monolayer h-BN with a six-atom hole (one ring).", "series": ["Non-metal atoms through monolayer h-BN with a six-atom hole (one ring) (the atom changes)", "F atoms through openings in monolayer h-BN (the opening changes)", "F atoms through sheets with a six-atom hole (one ring) (the sheet changes)"], "method": "Plane-wave PAW DFT in VASP 6.6.1, with Gaussian smearing of 0.01 eV, and a correction of the energy for the cell's dipole. Structures, and every value that names no other method, are from r²SCAN+rVV10 on Γ alone, at its own lattice constant. Structures, paths and vibrations are on quicker settings (450 eV, coarser grids and softer datasets), and the values under energies are single points at 500 eV. At each minimum and top the next lower total moment was tried too. So was the next higher, if the free guest and the empty sheet have that much, if moments were opposed, or if the gap for turning a spin was under 1.2 eV. Where a low-lying state had two or more unpaired electrons on separate atoms, one start with those opposed was tried as well. The values of HSE06+D3(BJ), rev-vdW-DF2, RPBE+D3(0) are single points at those structures, from r²SCAN+rVV10's lowest spin state and any of another total within 0.4 eV, and not their own minima or saddles. D3 is added by the library dftd3, with no three-body term. The periodic cell is neutral, with one guest, and the sheet free-standing, with no substrate or field. Spin is collinear, with no spin–orbit coupling. Energies are static, with no zero-point or thermal terms, except where they say so.", "search": "The learned potential PET-MAD-S 1.6 proposed the structures: it dropped the atom on up to ten spots of each face (or of one, where they're alike) and put it at 16 random places in the sheet, all within 3.5 Å of the defect's middle, and relaxed 3 ways through, of which 1 had its minima relaxed in DFT. The minima and tops given here were then relaxed in r²SCAN+rVV10, with every atom free and the cell fixed, by our own optimiser. A hop's images were roughly relaxed across it, each with a spring to its proposed place, and its saddle was then converged with no spring. A saddle's order was tested only in the guest's own vibrations. The atom was also dropped into the widest channel in r²SCAN+rVV10 itself, and straight over the potential's best landing if that lay within the sheet and no other drop had reached it. The potential disfavours an unbonded atom, so DFT also tried it in the widest straight channel, which promised no lower way. The path is the lowest over all those hops, which may be joined through copies by symmetry. Hops that looked far lower than the highest weren't climbed. No path was tried on which the atom stays behind in place of one of the sheet's, or carries one away, so a lower route may exist.", "lab_check": "This kind missed its only measured barrier: r²SCAN+rVV10 gives 4.2 eV for H through flat graphene, four times the 1.0 eV that one lab infers for it (Sun et al., arXiv:1912.09220), perhaps of another process. H's binding to graphene is within 3% of a value inferred from its lifetime on graphite, and Si's bond in graphene's vacancy within 4% of its imaged length. Six of seven observed sites or moments are right. The exception is H on h-BN, which is seen on B in a thin film, and here rests unbonded. Nothing is checked for the chalcogenides, or for a barrier at a defect.", "known_errors": "The search can miss a lower path or minimum. Two random cases that were searched again, harder and from another seed, gave the same within 1 meV, which is too few to say how often. The cell's size is still untested for atoms. The other functionals are at the main one's lattice constant, so part of their spread is strain. In graphene and h-BN, RPBE gains about 0.8 eV for each Å by which the sheet's bonds lengthen in all, which can be most of a low barrier, and rev-vdW-DF2 a third of that. ", "definitions": "A minimum counts if the guest has pulled none of the sheet's atoms from its place and lies within 4.3 Å of the defect's axis, or else only where no other was found. A landing is the lowest such one that an atom dropped from that side relaxed into, which can lie within the sheet, or any lower one on the paths at over 0.5 Å from the middle on that side, if the way from there has the same top. A barrier is the path's top over that landing, so it leaves out the energy to get away again afterwards. The binding energy is the free atom's and the empty sheet's, less that of the deepest minimum that counts, which needn't lie on the path. A height is over the sheet's middle plane, as that lies about the atom. ", "empty_sheet": {"cell": "B33N33", "lattice_constant_A": 2.498, "faces_are_alike": true, "widest_straight_channel_radius_to_the_nuclei_A": 2.83, "buckling_A": 0.04, "cell_moment_muB": 0, "gap_between_the_cells_levels_at_Γ_eV": {"r²SCAN+rVV10": 3.07, "HSE06+D3(BJ)": 3.99}, "about": "It was relaxed from the lowest form that an earlier search, in our DFT code, had found from starts near the plain cut. One whose atoms have hopped to other sites could be lower.", "largest_move_as_the_opening_relaxed_A": 0.34}, "free_atom_moment_muB": {"r²SCAN+rVV10": 1.0, "HSE06+D3(BJ)": 1.0, "rev-vdW-DF2": 1.0, "RPBE+D3(0)": 1.0}, "outcome": "In r²SCAN+rVV10 no hump of the path rises 0.02 eV over its highest minimum, so that minimum is given as its top. In r²SCAN+rVV10 the top lies 5.6 eV under the free atom, so the barrier and any rate are only those of moving between two bound sites, and not of getting free. In r²SCAN+rVV10 the opening holds the atom 3.9 eV more tightly than the perfect sheet's face does, so getting away costs more than passing.", "energies": {"barrier_from_above_eV": {"r²SCAN+rVV10": 0.0, "HSE06+D3(BJ)": 0.0, "rev-vdW-DF2": 0.0, "RPBE+D3(0)": 0.0}, "binding_energy_eV": {"r²SCAN+rVV10": 5.57, "HSE06+D3(BJ)": 5.17, "rev-vdW-DF2": 5.77, "RPBE+D3(0)": 5.39}, "top_over_the_free_atom_eV": {"r²SCAN+rVV10": -5.57, "HSE06+D3(BJ)": -5.17, "rev-vdW-DF2": -5.77, "RPBE+D3(0)": -5.39}, "deepest_minimum_over_half_a_molecule_of_F₂_eV": {"r²SCAN+rVV10": -4.73, "HSE06+D3(BJ)": -4.41, "rev-vdW-DF2": -4.6, "RPBE+D3(0)": -4.41}, "top_over_half_a_molecule_of_F₂_eV": {"r²SCAN+rVV10": -4.73, "HSE06+D3(BJ)": -4.41, "rev-vdW-DF2": -4.6, "RPBE+D3(0)": -4.41}, "deepest_minimum_over_an_adatom_on_the_perfect_sheet_eV": {"r²SCAN+rVV10": -3.94, "HSE06+D3(BJ)": -4.08, "rev-vdW-DF2": -3.69, "RPBE+D3(0)": -3.59}, "top_over_an_adatom_on_the_perfect_sheet_eV": {"r²SCAN+rVV10": -3.94, "HSE06+D3(BJ)": -4.08, "rev-vdW-DF2": -3.69, "RPBE+D3(0)": -3.59}}, "agreement": {"barrier_from_above": "The 4 functionals span 0.000 eV, and agree on the sign.", "binding_energy": "The 4 functionals span 0.60 eV (11% of r²SCAN+rVV10's value), and agree on the sign.", "top_over_the_free_atom": "The 4 functionals span 0.60 eV (11% of r²SCAN+rVV10's value), and agree on the sign."}, "landing_from_above": {"height_A": 0.12, "nearest_neighbours_A": {"B": [1.34]}, "moment_in_the_guest's_paw_sphere_muB": 0.05, "guest_bader_charge_e": -0.82, "largest_move_of_a_sheet_atom_A": 0.32, "cell_moment_muB": {"r²SCAN+rVV10": 1.0, "HSE06+D3(BJ)": 1.0, "rev-vdW-DF2": 1.0, "RPBE+D3(0)": 1.0}, "gap_between_the_cells_levels_at_Γ_eV": {"r²SCAN+rVV10": 0.31, "HSE06+D3(BJ)": 0.46}}, "top_of_the_path": {"height_A": 0.12, "nearest_neighbours_A": {"B": [1.34]}, "moment_in_the_guest's_paw_sphere_muB": 0.05, "guest_bader_charge_e": -0.82, "largest_move_of_a_sheet_atom_A": 0.32, "cell_moment_muB": {"r²SCAN+rVV10": 1.0, "HSE06+D3(BJ)": 1.0, "rev-vdW-DF2": 1.0, "RPBE+D3(0)": 1.0}, "gap_between_the_cells_levels_at_Γ_eV": {"r²SCAN+rVV10": 0.31, "HSE06+D3(BJ)": 0.46}, "energy_of_deforming_the_sheet_alone_eV": 0.95}, "held_in_the_widest_channel": {"about": "In r²SCAN+rVV10 on the quicker settings, with the atom held at the height at which that is narrowest, and all else roughly relaxed on a spring. It needn't be a minimum or a saddle.", "over_the_free_atom_eV": -1.29}, "path": {"about": "From above to below, in r²SCAN+rVV10 on the quicker settings. Energies count from the landing from above, and the images' include the smearing's entropy. Images are only roughly relaxed, on springs, and can lie a few per cent over a saddle. Of two humps in a hop that mirror each other only one was climbed.", "steps": [{"minimum_eV": 0.0, "height_A": 0.12, "nearest_neighbours_A": {"B": [1.34]}}, {"hop": "climbed", "top_eV": "at one of its ends", "images_height_A": [0.12, 0.06, -0.0, -0.06, -0.12], "images_eV": [0.0, 0.0, 0.0, 0.0, 0.0], "images_cell_moment_muB": [1.0, 1.0, 1.0, 1.0, 1.0]}, {"minimum_eV": 0.0, "height_A": -0.12, "nearest_neighbours_A": {"B": [1.34]}}], "crosses_this_far_from_the_axis_A": 1.6}, "structures": {"about": "Cartesian positions in Å, from r²SCAN+rVV10, of the guest and then of 24 of the sheet's atoms about its way.", "cell": [[14.99, 0.0, 0.0], [-7.495, 12.982, 0.0], [0.0, 0.0, 14.0]], "empty": ["B -1.15 3.59 0.01", "N 0.00 2.83 0.00", "B 2.53 -2.79 0.01", "N 3.75 -3.60 0.01", "N 2.45 -1.42 0.00", "B 2.79 1.61 -0.01", "N 3.76 0.70 -0.01", "B 1.15 3.59 -0.01", "N 2.48 2.91 -0.02", "B 3.68 -0.80 0.00", "N 5.00 -1.45 0.00", "N -3.75 -3.60 -0.01", "N -3.76 0.70 0.01", "B -1.27 -5.08 0.00", "N 0.00 -5.77 0.01", "B -2.53 -2.79 -0.01", "N -1.28 -3.61 0.00", "B -3.68 -0.80 0.00", "N -2.45 -1.42 0.00", "B -2.79 1.61 0.01", "N -2.48 2.91 0.02", "B 1.27 -5.08 0.01", "B 0.00 -3.22 0.00", "N 1.28 -3.61 0.01"], "landing_from_above": ["F 0.00 -1.56 0.11", "B -1.15 3.59 -0.02", "N 0.00 2.83 -0.03", "B 2.49 -2.87 -0.03", "N 3.75 -3.62 -0.01", "N 2.55 -1.48 -0.09", "B 2.80 1.62 -0.03", "N 3.76 0.70 -0.03", "B 1.15 3.59 -0.02", "N 2.48 2.91 -0.03", "B 3.72 -0.78 -0.04", "N 5.01 -1.45 -0.02", "N -3.75 -3.62 0.01", "N -3.76 0.70 -0.01", "B -1.25 -5.05 0.03", "N 0.00 -5.78 0.03", "B -2.49 -2.87 0.00", "N -1.24 -3.62 0.03", "B -3.72 -0.78 -0.02", "N -2.55 -1.48 -0.05", "B -2.80 1.62 -0.02", "N -2.48 2.91 -0.02", "B 1.25 -5.05 0.02", "B 0.00 -2.90 0.05", "N 1.24 -3.62 0.02"], "top_of_the_path": ["F 0.00 -1.56 0.11", "B -1.15 3.59 -0.02", "N 0.00 2.83 -0.03", "B 2.49 -2.87 -0.03", "N 3.75 -3.62 -0.01", "N 2.55 -1.48 -0.09", "B 2.80 1.62 -0.03", "N 3.76 0.70 -0.03", "B 1.15 3.59 -0.02", "N 2.48 2.91 -0.03", "B 3.72 -0.78 -0.04", "N 5.01 -1.45 -0.02", "N -3.75 -3.62 0.01", "N -3.76 0.70 -0.01", "B -1.25 -5.05 0.03", "N 0.00 -5.78 0.03", "B -2.49 -2.87 0.00", "N -1.24 -3.62 0.03", "B -3.72 -0.78 -0.02", "N -2.55 -1.48 -0.05", "B -2.80 1.62 -0.02", "N -2.48 2.91 -0.02", "B 1.25 -5.05 0.02", "B 0.00 -2.90 0.05", "N 1.24 -3.62 0.02"]}, "run_times": ["r²SCAN+rVV10 relaxations of the perfect sheet's unit in VASP, at eight lattice constants (2 atoms): 412 s on 8 vCPUs (AMD EPYC).", "r²SCAN+rVV10 relaxation in VASP, with any trials of other spin states, 5 runs (66 to 67 atoms): 265 to 8,099 s each on 16 vCPUs (AMD EPYC, Intel Xeon).", "a search for resting places and paths, by the learned potential PET-MAD-S 1.6 (67 atoms): 285 s on 8 vCPUs (AMD EPYC).", "r²SCAN+rVV10 relaxation of one image across its path, in VASP, 33 runs (67 atoms): 447 to 5,946 s each on 16 vCPUs (AMD EPYC, Intel Xeon).", "r²SCAN+rVV10 search for a saddle in VASP, which didn't settle, 4 runs (67 atoms): 3,725 to 4,643 s each on 16 vCPUs (AMD EPYC, Intel Xeon).", "single points in VASP, with any trials of other spin states, by r²SCAN+rVV10, rev-vdW-DF2, RPBE+D3(0), 2 runs (66 to 67 atoms): 318 to 1,432 s each on 16 vCPUs (AMD EPYC, Intel Xeon).", "single points in VASP, with any trials of other spin states, by r²SCAN+rVV10, HSE06+D3(BJ), 2 runs (66 to 67 atoms): 287 to 561 s each on 32 vCPUs (Intel Xeon).", "single points in VASP, with any trials of other spin states, by r²SCAN+rVV10 (66 atoms): 197 s on 16 vCPUs (AMD EPYC).", "single points in VASP, with any trials of other spin states, by r²SCAN+rVV10, rev-vdW-DF2, RPBE+D3(0), 2 runs (1 to 2 atoms): 164 to 590 s each on 8 vCPUs (AMD EPYC).", "single points in VASP, with any trials of other spin states, by r²SCAN+rVV10, HSE06+D3(BJ), 2 runs (1 to 2 atoms): 159 to 284 s each on 8 vCPUs (AMD EPYC).", "single points in VASP, with any trials of other spin states, by r²SCAN+rVV10 (1 atoms): 207 s on 8 vCPUs (AMD EPYC).", "r²SCAN+rVV10 relaxation in VASP, with any trials of other spin states (2 atoms): 161 s on 8 vCPUs (Intel Xeon)."]}